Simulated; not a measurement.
{"material": "amorphous SiO₂/largely crystalline HfO₂ with an oxide layer of 50% Ca and 50% Mg, at 10.9×10¹⁴ cations/cm²", "family": "thinner and thicker dipole layers between amorphous silica and largely crystalline hafnia", "design": {"dopant": "Ca", "codopant": "Mg", "share": 50, "cations": 12}, "added_cations_1e14_per_cm2": {"Ca": 5.44, "Mg": 5.44}, "method": "Learned potentials made this structure. NEP89 quenched the two films, and PET-MAD relaxed them, and then, with every mass set to 25 u, melted the middle of the stack at 5000 K, held it at 3200 K for 4.5 ps, cooled it to 1400 K in 9 ps and then to 100 K, and relaxed it. r²SCAN at 500 eV (PAW, Γ point, dipole correction) then relaxed it for up to 12 steps, towards 0.12 eV/Å. Atoms tagged 0 stayed where the potentials put them, and those tagged 2 moved as one body. The undoped stacks' and crystalline oxides' values were calculated beforehand in the DFT code, with the same PAW files. A threshold shift is the vacuum step of a blank, which is the same stack with a layer of HfO₂, less this stack's. The blank's layer has as many cations as this one. What HSE06 adds to the blank is taken from a blank with eight. No cell was tested for whether bonds still join the silica to the hafnia.", "check_against_measurements": "At this dose the method failed its check. With La, Al and Y, mean shifts from the blank were 0.37 V off, where predicting no shift gives 0.29, though the three came out in the measured order. From the stack with no layer, which wasn't the check's zero, they were 0.20 V off. The measured values were interpolated or scaled from other doses, and the other elements and quantities are unchecked at this one. No measured shift was compared for Ca. Measured with Mg alone, in other stacks: −0.2 V (Ritzenthaler et al., ICICDT 2015) and −0.5 V (Sato et al., VLSI Symposium 2008), both at unknown doses.", "limits": "There is no silicon channel, gate metal or fixed charge, and the layer was put at the interface by hand. The potentials have no explicit long-range electrostatics. PET-MAD's energies favour large dipoles more than r²SCAN's do, so it probably exaggerates differences between layers. The slab's free faces can set its gap. The melt's height is fixed by an assumed volume for each oxide, which the added thickness mostly repeats.", "note": "This is one small glass. Its step scatters from glass to glass by 0.6 to 1.2 V, depending on the layer, so only the mean of many is a prediction. A state's shares are as the DFT code divides it among the atoms, and another division would give other shares.", "zero_of_the_shifts": "The blank only adds HfO₂ to HfO₂, which should shift nothing, yet its vacuum step lies 0.41 ± 0.05 V from that of the stack with no layer, for an unknown cause. So the zero of these shifts is unsure by about that much, and those from the blank were mostly more negative than the measured ones.", "threshold_shift_of_all_cells_V": {"mean": -1.0, "standard_error": 0.08, "cells": 127, "mean_from_the_stack_with_no_layer": -0.579}, "r2SCAN": {"vacuum_step_hafnia_less_silica_eV": 0.137, "slab_gap_eV": 3.898, "highest_filled_state_shares": {"O": 0.95, "Si": 0.0, "Hf": 0.05, "Mg": 0.0, "Ca": 0.0}, "lowest_empty_state_shares": {"O": 0.7, "Si": 0.16, "Hf": 0.02, "Mg": 0.02, "Ca": 0.09}, "threshold_shift_V": -1.968, "largest_force_left_eV_per_angstrom": 0.089, "dopants": {"Ca": {"effective_coordination_number": 4.47, "oxygen_bond_angstrom": 2.31, "share_of_its_oxygens_on_Si": 0.59, "share_of_its_oxygens_on_Hf": 0.45}, "Mg": {"effective_coordination_number": 4.45, "oxygen_bond_angstrom": 2.037, "share_of_its_oxygens_on_Si": 0.42, "share_of_its_oxygens_on_Hf": 0.67}}, "Si_O_Si_bridges": 40, "oxygens_on_one_Si": 16, "O_O_bonds": 0}, "structure_from_the_learned_potentials": {"cell_angstrom": [10.5, 10.5, 29.0], "elements": "O Si O Si O O O Si Si Si Si O O O O O O O Si O O O O O O O O Si Si O O O Si Si Si Si O O O O O Si O Si Si O O Si O O O Si Si Si O O Si O O O O O O O O O O Si Si O O Si O O O Hf Hf O O O O Hf Hf O O Hf O O O Hf Hf O Hf O O O O O O Hf Hf Hf O Hf Hf O O O O O O O O O Hf Hf Hf O O O O Hf Hf O O O Hf O O Hf O Hf Hf O Hf O O O O Hf O O O O Mg Ca O O Mg O Ca O O O Mg O O O Mg O Mg O O Ca Ca Mg Ca Ca", "tags": "000111001000100001110011001000101100001100001110000111111100111110111110122111221122221221111121112222111211111111122221222222111121212122122222111111111111111111111111", "positions_angstrom": [[5.39, 8.342, 5.669], [2.246, 3.444, 5.753], [2.34, 6.485, 7.737], [3.588, 9.051, 10.675], [9.164, 5.202, 10.524], [2.551, 7.446, 14.297], [1.194, 2.421, 5.035], [0.856, 8.887, 6.252], [7.789, 4.426, 9.949], [4.861, 2.137, 6.368], [2.404, 6.354, 6.108], [0.125, 1.775, 7.36], [9.486, 9.785, 10.301], [1.341, 10.381, 5.814], [5.27, 7.155, 7.985], [6.27, 3.005, 6.38], [5.158, 4.375, 8.228], [3.355, 3.786, 9.974], [2.087, 1.054, 10.844], [6.318, 5.925, 13.961], [3.773, 2.955, 5.46], [7.704, 4.504, 8.263], [7.127, 8.257, 13.408], [3.498, 4.592, 12.667], [3.962, 6.274, 5.739], [1.108, 8.76, 7.849], [2.528, 8.138, 9.849], [6.443, 4.4, 7.232], [5.823, 9.786, 6.283], [7.312, 9.922, 5.694], [7.182, 0.395, 10.057], [1.628, 7.661, 5.513], [6.894, 7.273, 14.714], [6.896, 1.812, 10.803], [0.986, 2.712, 8.341], [5.941, 8.342, 8.84], [6.418, 5.698, 6.24], [5.719, 9.681, 7.912], [3.368, 0.165, 10.413], [10.397, 8.308, 12.303], [4.353, 1.982, 7.919], [0.433, 1.247, 5.857], [5.031, 0.62, 5.809], [8.786, 10.09, 6.247], [9.989, 0.329, 14.467], [5.077, 8.565, 10.201], [3.378, 8.779, 12.224], [1.553, 7.498, 8.751], [9.752, 8.802, 5.984], [9.444, 0.815, 5.395], [1.853, 4.984, 5.418], [2.692, 3.894, 11.462], [0.198, 5.106, 10.041], [2.242, 7.193, 15.857], [1.083, 0.058, 11.627], [2.315, 2.329, 11.879], [10.131, 9.779, 11.774], [5.524, 2.468, 10.193], [0.121, 3.906, 8.988], [8.699, 10.322, 7.862], [7.514, 8.376, 9.262], [6.718, 5.087, 10.929], [6.498, 5.528, 18.188], [0.465, 6.587, 9.494], [1.486, 1.731, 9.514], [2.088, 3.343, 7.352], [1.201, 4.634, 11.259], [8.213, 9.886, 9.333], [4.567, 3.13, 9.079], [8.086, 2.849, 10.327], [6.756, 1.773, 12.389], [5.295, 6.881, 6.383], [1.241, 5.636, 18.432], [7.812, 0.491, 23.96], [7.483, 9.241, 22.147], [5.324, 5.739, 19.724], [7.321, 0.455, 18.576], [0.626, 9.36, 18.115], [10.252, 0.496, 23.91], [4.955, 9.248, 21.951], [9.065, 4.134, 19.612], [9.795, 5.6, 15.323], [1.121, 3.991, 22.436], [2.561, 3.99, 23.962], [5.002, 7.496, 23.909], [8.957, 5.741, 23.536], [6.222, 3.898, 20.354], [7.811, 3.991, 23.965], [2.234, 2.241, 22.148], [9.88, 2.223, 19.809], [2.125, 3.815, 18.578], [5.939, 0.554, 20.227], [4.559, 1.829, 16.371], [8.548, 9.462, 18.05], [2.562, 0.49, 23.962], [0.752, 0.522, 20.246], [8.465, 2.064, 18.067], [8.693, 0.471, 20.087], [7.484, 2.242, 22.149], [3.706, 5.74, 23.537], [3.707, 9.24, 23.536], [6.371, 3.993, 22.437], [5.733, 7.913, 15.632], [10.274, 5.774, 19.821], [9.884, 9.167, 19.716], [2.234, 9.241, 22.148], [3.233, 0.448, 16.885], [9.083, 7.263, 19.284], [10.188, 1.908, 14.768], [0.984, 3.816, 20.319], [3.058, 9.612, 19.448], [3.059, 1.959, 19.298], [5.769, 2.086, 18.002], [3.907, 4.294, 19.317], [4.908, 2.43, 19.847], [1.12, 0.491, 22.437], [8.957, 2.242, 23.538], [10.252, 3.996, 23.906], [10.206, 2.248, 21.952], [2.79, 3.172, 16.689], [7.812, 7.491, 23.961], [1.121, 7.491, 22.434], [8.957, 9.241, 23.536], [2.561, 7.49, 23.96], [10.205, 9.25, 21.95], [10.205, 5.75, 21.951], [4.87, 8.98, 19.844], [9.097, 4.32, 16.595], [0.951, 4.435, 14.638], [2.89, 4.231, 15.012], [2.234, 5.74, 22.147], [1.979, 0.418, 18.476], [6.371, 7.491, 22.436], [3.985, 7.199, 19.344], [6.37, 0.491, 22.435], [0.64, 2.222, 18.13], [7.484, 5.74, 22.15], [10.252, 7.496, 23.907], [0.888, 7.596, 20.327], [3.706, 2.24, 23.538], [4.956, 2.247, 21.953], [5.001, 3.995, 23.909], [5.002, 0.493, 23.908], [4.955, 5.75, 21.952], [1.64, 8.767, 13.276], [10.283, 3.361, 13.041], [5.811, 9.45, 18.135], [4.615, 3.138, 14.802], [10.035, 8.936, 16.429], [0.576, 7.139, 15.996], [7.269, 7.579, 17.786], [5.517, 0.378, 15.52], [2.867, 8.228, 16.896], [8.829, 10.256, 15.426], [7.756, 4.028, 18.134], [8.281, 7.075, 15.61], [9.366, 0.247, 12.87], [9.105, 5.152, 13.541], [2.19, 7.732, 18.761], [3.065, 5.788, 16.105], [9.809, 2.488, 16.626], [6.295, 7.524, 20.332], [0.756, 9.866, 14.66], [5.891, 3.934, 12.997], [4.482, 7.175, 13.308], [4.567, 9.301, 16.493], [8.26, 6.689, 12.148], [7.026, 10.468, 13.951]]}, "structure_after_r2SCAN": {"cell_angstrom": [10.5, 10.5, 29.0], "elements": "O Si O Si O O O Si Si Si Si O O O O O O O Si O O O O O O O O Si Si O O O Si Si Si Si O O O O O Si O Si Si O O Si O O O Si Si Si O O Si O O O O O O O O O O Si Si O O Si O O O Hf Hf O O O O Hf Hf O O Hf O O O Hf Hf O Hf O O O O O O Hf Hf Hf O Hf Hf O O O O O O O O O Hf Hf Hf O O O O Hf Hf O O O Hf O O Hf O Hf Hf O Hf O O O O Hf O O O O Mg Ca O O Mg O Ca O O O Mg O O O Mg O Mg O O Ca Ca Mg Ca Ca", "tags": "000111001000100001110011001000101100001100001110000111111100111110111110122111221122221221111121112222111211111111122221222222111121212122122222111111111111111111111111", "positions_angstrom": [[5.39, 8.342, 5.669], [2.246, 3.444, 5.753], [2.34, 6.485, 7.737], [3.604, 9.002, 10.706], [9.152, 5.177, 10.484], [2.427, 7.159, 14.136], [1.194, 2.421, 5.035], [0.856, 8.887, 6.252], [7.813, 4.349, 9.921], [4.861, 2.137, 6.368], [2.404, 6.354, 6.108], [0.125, 1.775, 7.36], [9.567, 9.621, 10.183], [1.341, 10.381, 5.814], [5.27, 7.155, 7.985], [6.27, 3.005, 6.38], [5.158, 4.375, 8.228], [3.38, 3.7, 9.978], [2.061, 0.996, 10.82], [6.323, 5.693, 13.76], [3.773, 2.955, 5.46], [7.704, 4.504, 8.263], [7.094, 8.041, 13.334], [3.496, 4.468, 12.639], [3.962, 6.274, 5.739], [1.108, 8.76, 7.849], [2.548, 8.113, 9.844], [6.443, 4.4, 7.232], [5.823, 9.786, 6.283], [7.312, 9.922, 5.694], [7.247, 0.304, 10.065], [1.628, 7.661, 5.513], [6.83, 7.016, 14.591], [6.968, 1.743, 10.756], [0.986, 2.712, 8.341], [5.941, 8.342, 8.84], [6.418, 5.698, 6.24], [5.719, 9.681, 7.912], [3.367, 0.12, 10.447], [10.519, 8.119, 12.141], [4.353, 1.982, 7.919], [0.433, 1.247, 5.857], [5.031, 0.62, 5.809], [8.786, 10.09, 6.247], [9.839, -0.016, 14.373], [5.098, 8.557, 10.205], [3.426, 8.679, 12.244], [1.553, 7.498, 8.751], [9.752, 8.802, 5.984], [9.444, 0.815, 5.395], [1.853, 4.984, 5.418], [2.659, 3.83, 11.436], [0.195, 5.114, 10.035], [2.115, 6.777, 15.661], [1.042, 0.008, 11.579], [2.244, 2.275, 11.859], [10.167, 9.582, 11.672], [5.6, 2.397, 10.136], [0.121, 3.906, 8.988], [8.699, 10.322, 7.862], [7.52, 8.319, 9.197], [6.693, 4.943, 10.873], [6.323, 4.975, 17.954], [0.451, 6.585, 9.462], [1.49, 1.697, 9.487], [2.088, 3.343, 7.352], [1.225, 4.632, 11.209], [8.253, 9.8, 9.307], [4.608, 3.107, 9.083], [8.164, 2.774, 10.275], [6.844, 1.682, 12.339], [5.295, 6.881, 6.383], [1.121, 5.058, 18.178], [7.717, -0.088, 23.73], [7.389, 8.662, 21.916], [5.179, 5.174, 19.516], [7.206, -0.092, 18.368], [0.481, 8.811, 17.899], [10.158, -0.084, 23.679], [4.861, 8.668, 21.72], [8.966, 3.572, 19.445], [9.675, 5.152, 15.19], [1.027, 3.411, 22.205], [2.466, 3.41, 23.732], [4.908, 6.916, 23.678], [8.863, 5.162, 23.305], [6.125, 3.32, 20.102], [7.717, 3.411, 23.734], [2.14, 1.661, 21.917], [9.763, 1.65, 19.618], [2.004, 3.243, 18.394], [5.836, -0.013, 20.009], [4.419, 1.362, 16.164], [8.415, 8.901, 17.842], [2.467, -0.09, 23.731], [0.642, -0.044, 20.013], [8.32, 1.548, 17.893], [8.58, -0.096, 19.876], [7.389, 1.663, 21.918], [3.612, 5.161, 23.306], [3.613, 8.66, 23.305], [6.277, 3.413, 22.206], [5.586, 7.498, 15.468], [10.176, 5.209, 19.595], [9.774, 8.603, 19.509], [2.139, 8.662, 21.917], [3.103, -0.032, 16.648], [8.974, 6.694, 19.076], [9.998, 1.565, 14.652], [0.879, 3.258, 20.103], [2.947, 9.067, 19.214], [2.937, 1.391, 19.065], [5.639, 1.525, 17.787], [3.783, 3.719, 19.134], [4.778, 1.857, 19.636], [1.026, -0.088, 22.206], [8.863, 1.662, 23.307], [10.158, 3.417, 23.675], [10.112, 1.669, 21.721], [2.656, 2.697, 16.476], [7.718, 6.911, 23.731], [1.027, 6.912, 22.203], [8.862, 8.661, 23.306], [2.467, 6.91, 23.729], [10.111, 8.671, 21.719], [10.111, 5.17, 21.72], [4.75, 8.426, 19.634], [8.965, 3.907, 16.481], [0.81, 4.021, 14.434], [2.746, 3.773, 14.831], [2.139, 5.16, 21.917], [1.848, -0.15, 18.236], [6.277, 6.912, 22.205], [3.851, 6.64, 19.159], [6.276, -0.089, 22.205], [0.514, 1.67, 17.922], [7.39, 5.161, 21.919], [10.158, 6.917, 23.676], [0.784, 7.027, 20.096], [3.612, 1.661, 23.307], [4.862, 1.667, 21.723], [4.907, 3.416, 23.678], [4.908, -0.087, 23.677], [4.861, 5.17, 21.721], [1.638, 8.586, 13.228], [10.067, 2.931, 12.891], [5.685, 8.922, 17.93], [4.501, 2.713, 14.604], [9.782, 8.452, 16.251], [0.463, 6.682, 15.802], [7.127, 7.023, 17.67], [5.364, -0.06, 15.274], [2.753, 7.757, 16.738], [8.649, 9.894, 15.272], [7.585, 3.495, 18.049], [8.222, 6.747, 15.461], [9.286, -0.05, 12.748], [8.938, 4.724, 13.422], [2.077, 7.198, 18.562], [2.982, 5.38, 15.804], [9.651, 2.069, 16.505], [6.187, 6.96, 20.079], [0.623, 9.562, 14.586], [5.873, 3.676, 13.025], [4.37, 6.843, 13.256], [4.431, 8.861, 16.321], [8.097, 6.384, 12.156], [6.915, 10.226, 13.754]]}, "run_times": ["melt and quench of 2 cells with the learned potential PET-MAD, 64 runs (168 atoms): 3,122 to 6,261 s each on 4 vCPUs (AMD EPYC, Intel Xeon).", "r²SCAN relaxation, 127 runs (168 atoms): 114 to 1,164 s each on 16 vCPUs (AMD EPYC, Intel Xeon).", "HSE06 single point, 4 runs (168 atoms): 612 to 856 s each on 16 vCPUs (AMD EPYC, Intel Xeon)."]}